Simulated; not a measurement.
{"formula": "Be2SeS", "space_group": "I-42d", "property": "point defect", "of": {"defect": "Se vacancy"}, "method": {"name": "r²SCAN supercell at one k-point, searched from several starting structures in PBEsol, corrected for its size, and set against HSE06's band edges", "program": "VASP 6.6.1, with our DFT code for the band edges and the permittivity, and pydefect 0.10.1 for the correction", "known_error": "Seven anion vacancies' levels were 0.6 eV from measured ones on average; formation energies were 0.5 eV off for Schottky and Frenkel pairs, nearly all in halides, and a like calculation of neutral oxygen vacancies was 0.8 eV off."}, "notes": ["Charges from +2 to 0 were calculated, in a supercell of 64 atoms whose images lie 10.0 Å apart. There, at one mean-value k-point, away from Γ, VASP relaxed seven defect structures with PBEsol, and then, with r²SCAN, the best at each charge that the defect held. A relaxation stops, often at its first step in the second functional, once it is predicted to gain under 4 meV more in the first or 8 meV in the second, and that gain is counted. One that runs out of steps may have up to 50 meV left. The size correction (after Kumagai and Oba) uses a static permittivity of 7.3.", "The remaining notes are on the crystal's structure and ground state.", "The gap in r²SCAN is typically 20 to 30% too narrow, by our tests."], "caution": "Some of these results are doubtful; see the notes after them.", "values": {"host_band_gap_eV": 3.7, "stable_charges": [2, 1, 0], "further_charges_may_be_stable": true, "transition_levels": [{"charges": "+2/+1", "above_valence_band_eV": 1.96, "below_conduction_band_eV": 1.74}, {"charges": "+1/0", "above_valence_band_eV": 2.1, "below_conduction_band_eV": 1.59}], "formation_energy_with_fermi_level_at_valence_band_top_eV": {"+2": -0.9, "+1": 1.06, "0": 3.17}, "formation_energy_with_fermi_level_in_mid_gap_eV": 2.8, "growth_for_these_energies": {"favours_the_defect": "most", "chemical_potentials_from_elements_at_0_K_eV": {"Se": -1.88}, "in_equilibrium_with": ["the phases into which the crystal would decompose, in its place", "elemental Be", "solid BeSe from the Materials Project"]}, "opposite_growth": {"chemical_potentials_from_elements_at_0_K_eV": {"Se": 0.0}, "in_equilibrium_with": ["the phases into which the crystal would decompose, in its place", "elemental Se"], "adds_to_formation_energy_eV": 1.88}, "unpaired_electrons": {"+2": 0, "+1": 1, "0": 0}, "capture_of_a_carrier": {"charge_before": 1, "captures": "hole", "zero_phonon_line_eV": 1.96, "relaxation_energy_eV": 0.87, "mean_phonon_energy_meV": 48, "huang_rhys_factor": 18.0, "classical_barrier_to_nonradiative_capture_eV": 0.35, "emission_peak_if_radiative_eV": 1.09, "emission_width_at_300_K_eV": 0.56}}, "structure": {"cell": {"a": 5.015, "c": 10.022}, "sites": [["Be", "8d", 0.268, 0.25, 0.125], ["Se", "4a", 0, 0, 0], ["S", "4b", 0, 0, 0.5]], "relaxed_in": "r²SCAN", "starting_structure": "a calculated one from the Alexandria database"}, "ground_state": {"method": "r²SCAN", "program": "our DFT code", "energy_above_hull_meV_per_atom": 10, "magnetic_order": "none"}, "notes_on_the_results": {"notes": ["Aligned by the mean electrostatic potential, HSE06's valence-band top lies 0.38 eV below r²SCAN's, and its conduction-band bottom 0.04 eV above r²SCAN's, whose gap is 3.27 eV with the supercell's settings. Unless it is said below, a deep level stays put while those edges move, so its depth changes by that edge's shift.", "At a charge of +2, its 4 nearest Be (at first 2.22 Å away) move about 0.5 Å outwards. At a charge of +1, with one unpaired electron and 65% of the atoms' spin on four Be, its 4 nearest Be (at first 2.22 Å away) move about 0.2 Å outwards. At a charge of 0, its 4 nearest Be (at first 2.22 Å away) move about 0.15 Å inwards.", "These energies put the crystal 10 meV per atom above its competing phases of other formulas, which is within the functional's error, so it is taken as level with them, which narrows the chemical potentials' range or fixes them.", "At a charge of +1 the defect can capture a hole from the valence-band top, which frees 1.96 eV. The atoms then move, by 1.8 amu^½ Å in mass-weighted distance, and give 0.87 eV to phonons, so the emission peaks at 1.09 eV. Of that relaxation, 0.14 eV is the correction for the cell's size, mostly for the ions' polarisation beyond it. The motion and its forces are only those within the cell. By the forces that set off that motion, the phonons' mean energy is 48 meV, and so the Huang–Rhys factor is 18. That makes the band 0.48 eV wide at half its height in the cold, and 0.56 eV at 300 K. The two states' parabolas cross 0.35 eV up, which is the classical barrier to capture without light. Any error in HSE06's gap passes into these energies. Stiff modes rule the phonons' mean energy, so the Huang–Rhys factor is a lower bound. In our tests in GaN, this method's emission peaks were 0.15 to 0.9 eV too low.", "No run was made at a negative charge, since the search stops where PBEsol shows no level of the defect's own for more electrons, so such a state isn't ruled out.", "With the Fermi level less than 0.45 eV above the valence-band top its energy is below zero, so it would form until it had pushed the Fermi level back.", "The charge +1 is stable by only 0.07 eV, which is within this method's error, so it may not be stable at all. HSE06 often makes so wide a gap too narrow, by a few tenths of an eV or, in the widest, by over 2 eV, so levels may lie further from one edge or both than is given, and one just inside the true gap may be missed. The edges' error also passes into the formation energies of charged states, and of those with a shallow or localised carrier."]}, "run_times": {"this_property": ["Our DFT code, r²SCAN single point (8 atoms, 75 k-points): 5 s on 4 vCPUs (Intel Xeon).", "Our DFT code, HSE06 single point with band energies (8 atoms, 75 k-points, bands at 1 k-point): 10 s on 16 vCPUs (AMD EPYC).", "Our DFT code, r²SCAN single point with band energies (8 atoms, 147 k-points, bands at 4 k-points): 6 s on 4 vCPUs (Intel Xeon).", "Our DFT code, r²SCAN DFPT Γ-point phonons, permittivity and Born charges with their ground state (8 atoms, 75 k-points, further k-points of its own for the field's response): 25 s on 4 vCPUs (AMD EPYC).", "pydefect, finite-size charge corrections, 8 runs: 2 s each on 4 vCPUs (AMD EPYC), summing to 16 s.", "Its runs, timed or not, include those on the perfect crystal, and any on an element, but not those behind its hull of competing phases."]}}